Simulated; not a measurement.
{"formula": "LaMnFeGe2", "space_group": "I-4m2", "property": "Bader charges", "method": {"name": "r²SCAN, with Bader's analysis of the density", "program": "our DFT code", "known_error": "In our tests on over 100 crystals, our DFT code's and VASP's mean charges of an element differed by 0.01 e in the median, and by about 0.3 e at most, in perchlorates, where our DFT code's match a calculation with all the electrons."}, "notes": ["A Bader charge is not an oxidation state: in a salt it's usually smaller, and in an alloy it also counts how the atoms share the space.", "Our own script averages the atoms' charges, and gives any maximum of the density on a bond between two like atoms of a non-metal or metalloid to those atoms.", "Electrons between the atoms, as in an electride, count as an atom's unless the density has a maximum there.", "The remaining notes are on the crystal's structure and ground state.", "r²SCAN puts the magnetic metals Cr, Fe and Co too low in energy beside many of their compounds, so one that has been made can seem unstable, most of all where that element is among its competing phases.", "r²SCAN can give a metal moments that are too large, or that the real one lacks, and can choose the wrong order."], "caution": "The crystal's structure or ground state is in some doubt; see the notes after the results.", "structure": {"cell": {"a": 4.169, "c": 10.887}, "sites": [["La", "2a", 0, 0, 0], ["Mn", "2c", 0, 0.5, 0.25], ["Fe", "2d", 0, 0.5, 0.75], ["Ge", "4e", 0, 0, 0.3784]], "relaxed_in": "r²SCAN", "starting_structure": "a calculated one from the Materials Project"}, "values": {"mean_charges_e": {"La": 1.48, "Mn": 0.45, "Fe": 0.13, "Ge": -1.03}, "mean_basin_volumes_Å3": {"La": 21.8, "Mn": 14.0, "Fe": 14.9, "Ge": 22.0}}, "ground_state": {"method": "r²SCAN", "program": "our DFT code", "energy_above_hull_meV_per_atom": 37, "magnetic_order": "antiferromagnetic"}, "notes_on_the_results": {"notes": ["The remaining notes are on the crystal's structure and ground state.", "In its magnetic order, a distortion strains the crystal by up to 1.2% and shifts atoms by up to 0.06 Å, which is averaged out in the structure that is given."]}, "run_times": {"this_property": ["Our DFT code, r²SCAN single point with Bader charges (10 atoms, 480 k-points, spin-polarised): 46 s on 16 vCPUs (AMD EPYC)."]}}